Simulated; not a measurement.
{"formula": "NaAlO2", "space_group": "P4_12_12", "property": "band gap under pressure", "method": {"name": "r²SCAN, from cells of slightly less and more volume with the shape and atoms relaxed, at 0 K", "program": "dft", "known_error": "In our tests of r²SCAN on nine mostly stiff crystals without moments, the gap's dE/d ln V was on average 1.0 eV from the measured one and its dE/dP 7 meV per GPa, though a soft crystal's error per GPa can be many times that."}, "notes": ["The remaining notes are on the crystal's structure and ground state.", "The gap in r²SCAN is typically 20 to 30% too narrow, by our tests."], "structure": {"cell": {"a": 5.308, "c": 7.055}, "sites": [["Na", "4a", 0.2069, 0.2069, 0], ["Al", "4a", 0.8092, 0.8092, 0], ["O", "8b", 0.1336, 0.7702, 0.9523]], "relaxed_in": "r²SCAN", "starting_structure": "a calculated one from the Materials Cloud three-dimensional crystals database, as copied in the data set Massive Atomic Diversity"}, "values": {"gap_slope_with_pressure_meV_per_GPa": 76.2, "gap_slope_with_log_volume_eV": -6.11, "least_direct_gap_slope_with_log_volume_eV": -6.11, "hydrostatic_bulk_modulus_GPa": 80.1}, "ground_state": {"method": "r²SCAN", "program": "dft", "energy_above_hull_meV_per_atom": 0, "band_gap_eV": 4.42, "magnetic_order": "none"}, "notes_on_the_results": {"notes": ["With 2% less and more volume (steps of 0.02 in ln V), and the shape and atoms relaxed, the pressure changes by +1.63 and −1.58 GPa, which is a bulk modulus of 80.1 GPa. Each 1% of volume changes a by 0.52% and c by −0.04%.", "The r²SCAN gap changes by +122 meV when squeezed and by −122 meV when stretched, so dE/d ln V is −6.11 eV and dE/dP is 76.2 meV per GPa.", "The gap stays direct, so the least direct gap has nearly the same slope."]}, "run_times": {"this_property": ["r²SCAN relaxation in a fixed cell, 7 runs (16 atoms, 192 k-points): from 7 s (1 step) to 14 s (4 steps) on 16 vCPUs (AMD EPYC), summing to 74 s.", "r²SCAN single point with band energies, 3 runs (16 atoms, 54 k-points, bands at 29 k-points): 12 s each on 4 vCPUs (AMD EPYC), summing to 36 s.", "Together these used 22 vCPU-minutes."]}}